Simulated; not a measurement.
{"material": "amorphous Ge₄₃As₁₇Se₄₀", "nominal_atomic_percent": {"As": 17.0, "Ge": 43.0, "Se": 40.0}, "how_its_cells_were_made": "A learned potential (a NEP) cooled 6 melts of about 100 atoms (starting temperature 1200 K) at 0.7 K/ps, under 0.3 GPa, and another, PET-MAD, annealed them. VASP, in r²SCAN+rVV10 without spin, then relaxed each glass's atoms and volume at 0 K. The melts were cooled under a load, which was chosen to bring six trial glasses near their measured densities. So fast a quench leaves more disorder than a real glass has, and the composition may really crystallise or unmix.", "cell": "Number 3 of 6. One cell's values scatter about the glass's.", "atoms_in_the_cell": {"As": 16, "Ge": 42, "Se": 39}, "structure": {"method": "A learned potential's quench, last relaxed in r²SCAN+rVV10 by our DFT code.", "cubic_cell_side_angstrom": 13.605, "positions_angstrom": {"As": [[8.61, 3.54, 8.28], [9.47, 13.02, 0.04], [9.81, 8.88, 0.17], [8.06, 4.32, 5.95], [7.04, 2.59, 11.72], [2.69, 9.73, 10.26], [11.56, 6.64, 6.09], [12.93, 11.47, 1.43], [5.69, 6.15, 9.96], [9.56, 9.77, 2.43], [4.99, 6.36, 7.59], [3.09, 11.54, 0.07], [3.8, 4.02, 12.8], [2.5, 7.35, 9.8], [7.1, 12.45, 0.49], [3.1, 7.36, 13.46]], "Ge": [[5.6, 8.46, 4.11], [1.42, 10.08, 4.99], [4.06, 13.42, 12.39], [3.04, 11.8, 5.89], [1.77, 2.74, 12.19], [11.17, 3.61, 7.89], [7.3, 6.61, 6.66], [10.77, 13.43, 8.3], [0.8, 7.98, 8.14], [12.14, 2.36, 9.94], [1.38, 1.57, 6.24], [6.7, 5.37, 3.06], [4.52, 3.98, 6.97], [5.24, 3.34, 3.14], [6.97, 1.5, 8.79], [0.52, 2.73, 0.76], [11.59, 9.45, 6.88], [1.15, 11.77, 11.84], [6.08, 2.76, 5.44], [3.77, 9.51, 12.48], [8.69, 11.08, 9.36], [9.97, 4.21, 1.1], [1.08, 13.19, 3.24], [1.16, 7.13, 11.98], [7.96, 4.44, 13.17], [9.58, 10.9, 12.39], [1.87, 7.53, 2.14], [4.45, 10.93, 9.07], [5.13, 10.55, 5.37], [5.17, 1.98, 13.25], [7.31, 10.72, 2.21], [8.03, 5.58, 9.62], [12.3, 9.28, 0.36], [13.34, 7.33, 4.35], [2.77, 2.83, 3.35], [10.03, 4.26, 4.22], [12.78, 5.55, 11.56], [5.12, 3.9, 10.72], [12.08, 3.86, 13.38], [7.11, 11.06, 12.04], [10.58, 11.93, 1.99], [12.21, 13.39, 5.31]], "Se": [[6.77, 0.73, 6.45], [12.64, 9.91, 4.57], [2.25, 0.68, 11.02], [6.09, 8.96, 12.01], [3.02, 12.58, 8.11], [10.78, 10.43, 10.45], [2.39, 9.97, 2.86], [4.07, 2.68, 8.92], [1.91, 7.86, 5.97], [13.53, 10.19, 8.18], [12.25, 4.45, 5.1], [8.97, 0.08, 9.79], [6.67, 11.95, 4.19], [13.44, 1.64, 4.15], [0.57, 3.77, 10.3], [12.83, 12.78, 13.05], [6.03, 1.5, 1.8], [5.83, 8.94, 1.82], [6.04, 10.01, 7.56], [1.62, 4.52, 1.96], [11.01, 2.19, 12.04], [6.35, 5.8, 0.62], [12.87, 0.09, 9.37], [4.59, 6.35, 4.04], [10.03, 11.47, 7.12], [8.79, 7.41, 8.33], [9.77, 2.45, 2.7], [10.16, 13.07, 3.99], [10.66, 1.49, 6.59], [12.67, 6.34, 8.2], [2.35, 3.93, 5.82], [9.91, 6.05, 2.66], [13.02, 7.28, 1.33], [9.18, 5.87, 11.63], [13.52, 9.27, 11.88], [2.01, 0.85, 1.33], [3.11, 0.32, 4.75], [5.65, 12.56, 10.58], [7.85, 8.18, 5.0]]}}, "density": {"method": "The volume that VASP's r²SCAN+rVV10 gave after the learned potential's quench.", "known_error": "It was about 4% under the measured density in 32 chalcogenide glasses and films.", "g_per_cm3": 4.83}, "thermal_conductivity": {"method": "Calculated by the harmonic theory of Allen and Feldman, in r²SCAN+rVV10 without spin, by our plane-wave PAW DFT code. That relaxed the cell's atoms again at its volume, to 0.003 eV/Å, and found its force constants by perturbation theory, at 300 eV and Γ. They were interpolated to 4×4×4 wavevectors. The long-ranged forces of the Born charges are left out in this cell, where the filled and empty levels at that k-point, which may be a defect's, lie within 0.5 eV, and the levels there are smeared by 0.05 eV. A mode's diffusivity sums its couplings to the others by the heat flux, and we gave that sum's delta function a Gaussian's standard deviation of 0.46 meV, which is four spacings of the lower half of the modes. The modes have Bose–Einstein statistics, and the structure is frozen at every temperature. Anharmonicity, the long free paths of sound waves, any electrons' heat and a film's interfaces are left out.", "known_error": "It usually reads low, and it failed its check on changes. For about 35 chalcogenide glasses and films at room temperature, it gave a median of about 0.75 of the measured value, and 0.6 to 1.15 for eight in ten. Most bulk selenides read about 0.7, as did Ge₂Sb₂Te₅, the best-measured film, while one laboratory's films and two Te-rich glasses mostly read high. It followed the changes among bulk Ge–Ga–Se glasses, but among like tellurides it did worse than assuming none. Other temperatures are unchecked, and many such glasses soften or crystallise below 600 K.", "at_300_k_w_per_m_k": 0.202, "along_x_y_and_z_at_300_k_w_per_m_k": [0.197, 0.166, 0.242], "by_temperature_w_per_m_k": {"100 K": 0.179, "150 K": 0.192, "200 K": 0.197, "250 K": 0.2, "300 K": 0.202, "400 K": 0.203, "500 K": 0.204, "600 K": 0.205}}, "run_times": ["r²SCAN+rVV10 relaxation, perturbation theory and Allen–Feldman sums in our DFT code (97 atoms): 683 s on 16 vCPUs (AMD EPYC)."]}